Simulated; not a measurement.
{"formula": "Hg2SO4", "space_group": "P2/c", "property": "relaxed structure and ground state", "method": {"name": "RPBE", "program": "dft", "in_general": "The crystal is relaxed with density functional theory in a plane-wave PAW code, using RPBE, a GGA functional, with spin. DFT starts from a learned potential's guess (PET-MAD or PET-OMat) where that lies near the starting structure, and from the starting structure too where the guess goes far. A few collinear magnetic orders are tried wherever a moment survives, and the relaxation keeps the starting symmetry unless such an order lowers it. All this is at 0 K, for perfectly ordered crystals, without zero-point energy, spin–orbit coupling, a Hubbard U or long-range dispersion forces."}, "caution": "Some of these results are doubtful; see the notes after them.", "structure": {"cell": {"a": 6.391, "b": 5.064, "c": 9.55, "beta": 87.02}, "sites": [["Hg", "4g", 0.3151, 0.0762, 0.0436], ["S", "2e", 0, 0.4022, 0.25], ["O", "4g", 0.0108, 0.2164, 0.1193], ["O", "4g", 0.1959, 0.4469, 0.7549]], "relaxed_in": "RPBE", "starting_structure": "a measured one from the Crystallography Open Database", "before_relaxation": {"space_group": "P2/c", "cell": {"a": 6.277, "b": 4.429, "c": 8.36, "beta": 91.7}, "sites": [["Hg", "4g", 0.3068, 0.0529, 0.0203], ["S", "2e", 0, 0.4326, 0.25], ["O", "4g", 0.0038, 0.228, 0.1058], ["O", "4g", 0.1943, 0.3901, 0.7586]]}}, "values": {"volume_Å3_per_atom": 22.05, "density_g_per_cm3": 5.35, "formation_energy_eV_per_atom": -0.781, "band_gap_eV": 2.54, "least_direct_gap_eV": 2.66, "magnetic_order": "none"}, "measured": ["Measured at 295 K: a = 6.277 Å, b = 4.429 Å, c = 8.360 Å and β = 91.70° (Weil, Acta Crystallographica E, 2014; COD 2239823). The relaxed volume is 32.9% larger. In the measured cell, the relaxed fractional coordinates put every atom within 0.26 Å of its measured place. One Hg atom's nearest Hg in the measured crystal lies at 2.50 Å, and in the relaxed one those two lie 2.58 Å apart. One S atom's 4 nearest O in the measured crystal lie at a mean of 1.48 Å, and in the relaxed one the same atoms lie at a mean of 1.52 Å. Either the calculation or the measurement may be at fault, since published coordinates are often much less sure than the cell."], "notes_on_the_results": {"notes": ["Relaxed Hg₂SO₄: space group P2/c, 14 atoms in the primitive cell, 22.05 Å³ per atom, 5.35 g/cm³", "Neighbours: Hg has 1 O at 2.16 Å and 1 Hg at 2.58 Å (O–Hg–Hg 178°) [1 more O at 3.05 Å]. S has 4 O (2 at 1.47 and 2 at 1.56 Å). O1 has 1 S at 1.56 Å and 1 Hg at 2.16 Å (S–O–Hg 118°). O2 has 1 S at 1.47 Å.", "The strongest bonds, judged by their lengths, form chains, and the shortest contact between those is Hg–O at 3.05 Å.", "Formation energy: −0.781 eV per atom, from fcc Hg (space group Fm-3m, not its usual form), orthorhombic S₈ (space group Fddd) and O₂ molecules.", "Magnetism: no moments survive from a start with parallel spins.", "Band gap (RPBE): 2.54 eV, indirect, from a point near k = (0.14, 0.5, −0.31) to the zone-boundary point k = (0.5, 0, 0). The least direct gap is 2.66 eV, at the zone-boundary point k = (0.5, 0, 0). Here k is in the reciprocal axes of the conventional cell."], "on_the_method": {"caveats": ["Its layers, chains or molecules are all but unbound in this functional, so its volume probably depends on where the relaxation stopped."]}}, "run_times": {"this_calculation": ["RPBE single point (14 atoms, 48 k-points, spin-polarised): 8 s on 4 vCPUs (AMD EPYC).", "RPBE relaxation, 2 runs (14 atoms): 7 s (36 k-points, 2 steps) and 23 s (48 k-points, 13 steps) on 4 vCPUs (AMD EPYC).", "RPBE relaxation (14 atoms, 120 k-points, 2 steps): 7 s on 16 vCPUs (AMD EPYC).", "RPBE single point with band energies (14 atoms, 36 k-points, bands at 93 k-points): 7 s on 16 vCPUs (AMD EPYC).", "RPBE single point with band energies, 2 runs (14 atoms, 36 k-points): 7 s (bands at 22 k-points) and 9 s (bands at 39 k-points) on 4 vCPUs (AMD EPYC).", "Together these used 7.3 vCPU-minutes."]}}